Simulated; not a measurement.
{"material": "amorphous Zn₅₇Mg₂₈W₈Ga₇ oxide", "family": "amorphous oxide semiconductors", "design": {"base": "Zn", "second": "W", "second_percent": 8, "third": "Ga", "third_percent": 7, "fourth": "Mg", "fourth_percent": 28}, "nominal_atomic_percent": {"Ga": 3.19, "Mg": 12.76, "O": 54.44, "W": 3.64, "Zn": 25.97}, "method": "The learned potential PET-MAD-S 1.6 cooled 6 melts of about 100 atoms (starting temperature 2400 to 2700 K) at 52 to 60 K/ps, with its pressure corrected to DFT's, to 45% of their starting temperature, and then to 300 K in a few ps. r²SCAN+rVV10 then relaxed each glass's atoms and volume at 0 K. Springs kept the hot anions from pairing. So fast a quench leaves more disorder than a real glass has, and the composition may really crystallise or unmix. VASP then calculated the cells in r²SCAN+rVV10 at one k-point, without spin. A cell counts as relaxed if no force is over 0.15 eV/Å. A learned potential proposes how the ions follow a strain or a field, and directions in which it slides are pinned. That can leave one cell's modulus a fifth too high. The moduli are Voigt's averages, an upper bound. Neighbours are counted within 1.32 times the cation's usual distance to its three nearest anions, and their means are over the cations. The mean bond length averages each kind of bond's median. The formation energy is from the elements' crystals and molecules, whose runs had their own cutoff and k-meshes, with no correction. The electrons' responses are plain r²SCAN's. The spectrum is of independent electrons on a finer mesh, with the empty bands raised by HSE06's shift. Tauc's line is fitted where α is 30,000 to 200,000 per cm, and no gap is given where it ends well below the cells' lowest transitions. The index is at 633 nm, from ε∞ in a finite field, with that spectrum's dispersion.", "check_against_measurements": {"summary": "Against measurements on dense films and bulk glasses of oxides and oxynitrides, this method's mean error, and its root-mean-square error in a change, were: density 1% low and 5% (45 cases); Young's modulus 18% low and 21% (29 cases); index 1% high and 3% (34 cases); dielectric constant κ 3% low and 37% (76 cases); Tauc gap 13% low and 23% (31 cases, and 1 with no value). Over amorphous materials of all sorts, they were 1% high and 2% for 50 bond lengths, and 1% high and 13% for 53 coordination numbers. No formation energy or thermal conductivity was compared.", "properties": {"density": {"bar": "met", "least_change_taken_as_resolved": "12%"}, "Young's modulus": {"bar": "missed, with an error in a change of 21% (23% among films), against a bar of 11% and 64% for predicting no change", "least_change_taken_as_resolved": "26%"}, "refractive index": {"bar": "missed, with an error in a change of 4.1% among films, against a bar of 3.5% and 19% for predicting no change", "least_change_taken_as_resolved": "7%"}, "dielectric constant κ": {"bar": "missed, with an error in a change of 37% (45% among films), against a bar of 15% and 90% for predicting no change", "least_change_taken_as_resolved": "57%"}, "mean bond length": {"bar": "missed, with an error in a change of 2.7% among films, against a bar of 2% and 22% for predicting no change", "least_change_taken_as_resolved": "4%"}, "mean coordination number": {"bar": "missed, with an error in a change of 13% (15% among films), against a bar of 10% and 69% for predicting no change", "least_change_taken_as_resolved": "17%"}}}, "density_g_per_cm3": {"mean": 5.273, "standard_error": 0.035, "cells": 6}, "youngs_modulus_gpa": {"mean": 101.661, "standard_error": 1.876, "cells": 6}, "refractive_index": {"mean": 1.959, "standard_error": 0.005, "cells": 4}, "static_dielectric_constant": {"mean": 13.611, "standard_error": 0.675, "cells": 4}, "mean_coordination": {"mean": 4.442, "standard_error": 0.016, "cells": 6}, "mean_bond_length_angstrom": {"mean": 1.975, "standard_error": 0.001, "cells": 6}, "formation_energy_ev_per_atom": {"mean": -2.039, "standard_error": 0.004, "cells": 6}, "reuss_lower_bound_on_youngs_modulus_gpa": 95.793, "neighbours": {"Ga": {"O": {"number": 4.05, "median_distance_angstrom": 1.857}}, "Mg": {"O": {"number": 4.908, "median_distance_angstrom": 2.026}}, "O": {"Ga": {"number": 0.247, "median_distance_angstrom": 1.857}, "Mg": {"number": 1.137, "median_distance_angstrom": 2.026}, "W": {"number": 0.375, "median_distance_angstrom": 1.895}, "Zn": {"number": 1.951, "median_distance_angstrom": 1.976}}, "W": {"O": {"number": 5.591, "median_distance_angstrom": 1.895}}, "Zn": {"O": {"number": 4.103, "median_distance_angstrom": 1.976}}}, "notes_on_the_results": {"remarks": ["HSE06's highest filled and lowest empty levels at Γ, which may be a defect's, lie 3.30, 3.21, 3.33, 3.25 eV apart in the cells. It puts the six levels on each side of the gap 1.18 eV further apart, on average, than r²SCAN does.", "No Tauc gap is given, since the fitted line ends below the cells' lowest transitions.", "The cells' own indices are 1.963, 1.967, 1.960, 1.946, and those cells' mean density is 5.256 g/cm³."]}, "run_times": ["melt and quench on the learned potential PET-MAD-S 1.6 (with VASP's single points, to correct its pressure), 6 runs (99 to 102 atoms): 1,449 to 3,388 s each on 16 vCPUs (AMD EPYC, Intel Xeon).", "r²SCAN+rVV10 relaxation in VASP, 6 runs (99 to 102 atoms): 469 to 1,205 s each on 16 vCPUs (AMD EPYC, Intel Xeon).", "r²SCAN response to a field in VASP, 4 runs (99 to 102 atoms): 1,903 to 2,689 s each on 16 vCPUs (AMD EPYC).", "r²SCAN+rVV10 force constants in VASP, 4 runs (99 to 102 atoms): 971 to 1,442 s each on 16 vCPUs (AMD EPYC).", "r²SCAN+rVV10 elastic constants in VASP, 6 runs (99 to 102 atoms): 1,736 to 2,709 s each on 16 vCPUs (AMD EPYC, Intel Xeon).", "HSE06 levels in VASP, 4 runs (99 to 102 atoms): 224 to 425 s each on 16 vCPUs (AMD EPYC).", "r²SCAN optical spectrum in VASP, 4 runs (99 to 102 atoms): 1,282 to 1,826 s each on 16 vCPUs (AMD EPYC, Intel Xeon)."]}